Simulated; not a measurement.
{"material": "amorphous Sn₀.₈Al₀.₂O₁.₉ on Si₃Ge", "family": "amorphous insulators on silicon, germanium and other cubic channels", "design": {"channel": "Si3Ge", "host": "Sn", "guest": "Al", "share": 0.2, "nitrogen": 0}, "what": "one periodic stack of amorphous Sn₀.₈Al₀.₂O₁.₉ and Si₃Ge(001), with two interfaces", "formula": "Al8Sn32Ge24O92Si64", "method": "A stack is periodic, with two abrupt interfaces on Si₃Ge(001), and has no native oxide, interlayer, hydrogen or fixed charge. The insulator has just enough extra anions to take the electrons of the faces' cut bonds. The channel is an unstrained, ordered cell of eight atoms, and not a random alloy. The insulator was melted and quenched between the faces by the learned potential PET-MAD, with every mass set to 25 u, under restraints that keep the channel whole, its back bonds free of anions, the anions apart and the film unpolarised. Then r²SCAN relaxed it for up to about eight steps at one k-point, with the channel's inner planes held, and lined up the two sides by the potentials at their atoms. The insulator's edges are medians over 6 cells of the glass alone, which PET-MAD quenched and r²SCAN relaxed. They are from PBE0 with 1/ε∞ of exact exchange, in one snapshot of PET-MAD's zero-point and 300 K vibrations. The channel's edges are HSE06's at r²SCAN's lattice, with the valence edge raised as spin–orbit coupling raises r²SCAN's. The code is our DFT code, but for the channel's lattice and spin–orbit shift and the glass's ε∞, which are VASP's.", "check_against_measurements": {"summary": "This method failed its check, against internal photoemission from one group on 12 channels and photoemission from seven groups on silicon. Between channels, a change in the insulator's conduction edge over the channel's valence edge was 0.68 eV off (root mean square), where 0.5 was allowed and predicting no change gives 0.70. A change of insulator was 0.69 eV off for electrons, against 0.64, and 0.87 for holes, against 0.92. Without silica, both were about twice as far off as predicting no change. Against internal photoemission, the conduction edges of insulators other than silica lay 0.5 eV too low on silicon, on average, and 0.5 eV too high on germanium. Barriers for holes were 0.7 eV too high on average, and Al₂O₃'s and HfO₂'s on silicon 0.9 to 2.3 eV too high. Nine of the alloy channels weren't compared, SiGe among them. The channel's gap, which the barrier for electrons subtracts, is unchecked, as are the density, the permittivity and the bonds.", "properties": {}}, "caveats": ["The potential feels no long-range field, and it sets where the ions near the interface end up, and so the interface's dipole. Melting eight pairs again in r²SCAN moved their mean barriers by up to 0.7 eV, and the standard errors leave that out.", "A stack has a gap if r²SCAN gives it over 0.3 eV at its one k-point. The others are averaged in, and the mean is unsound if they are the majority.", "By our own rule, a cell is partly crystallised if its cations' strongest Bragg peak is over half a perfect crystal's. Glassy ones have 0.15 to 0.4 of it, and some lie between.", "The hybrid's gaps of these glasses can miss those of real films by about 2 eV either way. Silica's is 9.9 eV against a measured 8.9 (Afanas'ev and Stesmans, 2000)."], "this_stack": {"electron_barrier_ev": null, "hole_barrier_ev": null, "r2scan_gap_at_one_k_point_ev": 0.16}, "mean_of_all_stacks": {"electron_barrier_ev": null, "hole_barrier_ev": null, "percent_with_a_gap": 30.0}, "partly_crystallised": false, "strongest_bragg_peak_of_the_cations": 0.279, "mean_atom_of_the_channel_faces": {"bonds_to_insulator_anions": 2.188, "bonds_to_insulator_cations": 0.0, "bonds_along_the_face": 0.0, "share_with_under_four_bonds": 0.0}, "largest_force_left_ev_angstrom": 0.069, "quench_ps": 14.4, "structure_from_learned_potential": {"lattice_angstrom": [[10.99, 0.0, 0.0], [0.0, 10.99, 0.0], [0.0, 0.0, 30.233]], "sites_fractional": [["Si", 0.9751, 0.9878, 0.4553], ["Si", 0.2979, 0.2718, 0.4591], ["Si", 0.0513, 0.5, 0.476], ["Si", 0.2171, 0.718, 0.4565], ["Si", 0.5356, 0.0217, 0.4638], ["Si", 0.7482, 0.2154, 0.4527], ["Si", 0.5073, 0.4701, 0.4622], ["Si", 0.7849, 0.7716, 0.4604], ["Ge", 0.1272, 0.3671, 0.4169], ["Si", 0.3952, 0.1273, 0.4131], ["Ge", 0.13, 0.8801, 0.4137], ["Si", 0.3807, 0.6169, 0.4167], ["Ge", 0.6344, 0.3662, 0.4112], ["Si", 0.8757, 0.1142, 0.404], ["Ge", 0.6265, 0.8669, 0.4153], ["Si", 0.8746, 0.6461, 0.4064], ["Si", 0.0021, 0.2501, 0.3654], ["Ge", 0.2577, 0.0064, 0.3669], ["Si", 0.0073, 0.7587, 0.3632], ["Ge", 0.2509, 0.4983, 0.3669], ["Si", 0.5049, 0.251, 0.3635], ["Ge", 0.7436, 0.9919, 0.3625], ["Si", 0.4966, 0.7455, 0.3676], ["Ge", 0.7547, 0.5026, 0.3653], ["Si", 0.1236, 0.1264, 0.3181], ["Si", 0.3764, 0.3736, 0.3181], ["Si", 0.1236, 0.6264, 0.3181], ["Si", 0.3764, 0.8736, 0.3181], ["Si", 0.6236, 0.1264, 0.3181], ["Si", 0.8764, 0.3736, 0.3181], ["Si", 0.6236, 0.6264, 0.3181], ["Si", 0.8764, 0.8736, 0.3181], ["Si", 0.9986, 0.0014, 0.2736], ["Si", 0.2514, 0.2486, 0.2736], ["Si", 0.9986, 0.5014, 0.2736], ["Si", 0.2514, 0.7486, 0.2736], ["Si", 0.4986, 0.0014, 0.2736], ["Si", 0.7514, 0.2486, 0.2736], ["Si", 0.4986, 0.5014, 0.2736], ["Si", 0.7514, 0.7486, 0.2736], ["Ge", 0.1236, 0.3736, 0.2282], ["Si", 0.3764, 0.1264, 0.2282], ["Ge", 0.1236, 0.8736, 0.2282], ["Si", 0.3764, 0.6264, 0.2282], ["Ge", 0.6236, 0.3736, 0.2282], ["Si", 0.8764, 0.1264, 0.2282], ["Ge", 0.6236, 0.8736, 0.2282], ["Si", 0.8764, 0.6264, 0.2282], ["Si", 0.9986, 0.2486, 0.1818], ["Ge", 0.2514, 0.0014, 0.1818], ["Si", 0.9986, 0.7486, 0.1818], ["Ge", 0.2514, 0.5014, 0.1818], ["Si", 0.4986, 0.2486, 0.1818], ["Ge", 0.7514, 0.0014, 0.1818], ["Si", 0.4986, 0.7486, 0.1818], ["Ge", 0.7514, 0.5014, 0.1818], ["Si", 0.1236, 0.1264, 0.1363], ["Si", 0.3764, 0.3736, 0.1363], ["Si", 0.1236, 0.6264, 0.1363], ["Si", 0.3764, 0.8736, 0.1363], ["Si", 0.6236, 0.1264, 0.1363], ["Si", 0.8764, 0.3736, 0.1363], ["Si", 0.6236, 0.6264, 0.1363], ["Si", 0.8764, 0.8736, 0.1363], ["Si", 0.9951, 0.0097, 0.0912], ["Si", 0.2505, 0.2493, 0.0925], ["Si", 0.0045, 0.4958, 0.0919], ["Si", 0.2496, 0.7476, 0.0908], ["Si", 0.4975, 0.0019, 0.0931], ["Si", 0.7535, 0.2487, 0.0907], ["Si", 0.4987, 0.5025, 0.0905], ["Si", 0.7526, 0.7463, 0.0919], ["Ge", 0.1147, 0.3557, 0.0447], ["Si", 0.378, 0.1299, 0.0483], ["Ge", 0.116, 0.8766, 0.0495], ["Si", 0.3698, 0.6194, 0.0437], ["Ge", 0.6158, 0.3642, 0.0469], ["Si", 0.8918, 0.1455, 0.0417], ["Ge", 0.6158, 0.8668, 0.0493], ["Si", 0.8823, 0.6227, 0.0488], ["Si", 0.9293, 0.2614, 0.9687], ["Ge", 0.2536, 0.9974, 0.0038], ["Si", 0.9986, 0.7515, 0.0028], ["Ge", 0.2699, 0.4585, 0.9967], ["Si", 0.4945, 0.2389, 0.9962], ["Ge", 0.7298, 0.0206, 0.0092], ["Si", 0.4656, 0.7751, 0.0019], ["Ge", 0.7596, 0.4851, 0.0045], ["O", 0.3935, 0.3556, 0.9798], ["O", 0.0651, 0.2508, 0.9504], ["O", 0.1016, 0.0321, 0.6732], ["O", 0.4609, 0.6524, 0.7169], ["O", 0.553, 0.1299, 0.7503], ["O", 0.7805, 0.2411, 0.5718], ["O", 0.5091, 0.2775, 0.8351], ["Sn", 0.9433, 0.6469, 0.6159], ["Sn", 0.5209, 0.7897, 0.7553], ["O", 0.398, 0.9285, 0.7301], ["Sn", 0.1039, 0.6899, 0.7122], ["O", 0.795, 0.3886, 0.6709], ["Al", 0.687, 0.5135, 0.6443], ["O", 0.2483, 0.7681, 0.6704], ["O", 0.437, 0.1446, 0.5849], ["O", 0.6448, 0.1214, 0.4742], ["Al", 0.8491, 0.6594, 0.8637], ["O", 0.085, 0.6391, 0.4577], ["O", 0.7536, 0.7454, 0.9052], ["Sn", 0.3652, 0.63, 0.8443], ["Sn", 0.0063, 0.9454, 0.8466], ["Al", 0.8212, 0.9387, 0.6082], ["Sn", 0.9206, 0.1695, 0.5397], ["Sn", 0.9673, 0.3443, 0.6911], ["O", 0.2875, 0.7234, 0.897], ["O", 0.8479, 0.8751, 0.7429], ["O", 0.2921, 0.5958, 0.5993], ["O", 0.5944, 0.4948, 0.5061], ["O", 0.9475, 0.0458, 0.7948], ["O", 0.6851, 0.9905, 0.5861], ["O", 0.2554, 0.737, 0.5082], ["O", 0.9383, 0.026, 0.5854], ["O", 0.801, 0.7798, 0.6172], ["O", 0.3992, 0.3731, 0.4763], ["Sn", 0.8051, 0.5604, 0.7578], ["Sn", 0.4658, 0.2594, 0.6405], ["Al", 0.8275, 0.8689, 0.9302], ["Sn", 0.2565, 0.1894, 0.5661], ["Sn", 0.2291, 0.2051, 0.8228], ["O", 0.9764, 0.6583, 0.8979], ["O", 0.1996, 0.5736, 0.7552], ["O", 0.7929, 0.5386, 0.5946], ["O", 0.4185, 0.8753, 0.6208], ["O", 0.3708, 0.7767, 0.7968], ["O", 0.4544, 0.5102, 0.8926], ["Sn", 0.7787, 0.8029, 0.6852], ["Sn", 0.3702, 0.4929, 0.7413], ["O", 0.6362, 0.3301, 0.903], ["Sn", 0.9765, 0.9972, 0.7231], ["O", 0.6207, 0.052, 0.8704], ["O", 0.1123, 0.1085, 0.8637], ["O", 0.8404, 0.2641, 0.4903], ["O", 0.3698, 0.1022, 0.6769], ["Sn", 0.6681, 0.3873, 0.8365], ["Sn", 0.264, 0.9255, 0.7804], ["Al", 0.1612, 0.163, 0.9169], ["O", 0.6331, 0.1528, 0.9957], ["O", 0.8855, 0.3979, 0.9813], ["O", 0.9381, 0.9547, 0.9044], ["O", 0.6924, 0.7083, 0.7722], ["O", 0.5125, 0.7303, 0.8659], ["O", 0.8388, 0.1924, 0.9364], ["O", 0.4429, 0.5249, 0.7993], ["O", 0.5115, 0.7481, 0.9522], ["Sn", 0.7498, 0.2357, 0.6352], ["O", 0.9377, 0.4057, 0.7541], ["Sn", 0.405, 0.6699, 0.6489], ["O", 0.0156, 0.0677, 0.4976], ["O", 0.7118, 0.5486, 0.8656], ["O", 0.9758, 0.7521, 0.6706], ["Sn", 0.6068, 0.6301, 0.9113], ["O", 0.6013, 0.1364, 0.6605], ["Sn", 0.268, 0.9479, 0.6554], ["O", 0.4156, 0.3304, 0.7009], ["Sn", 0.0655, 0.5121, 0.7989], ["Sn", 0.1696, 0.6297, 0.5516], ["Sn", 0.1914, 0.4543, 0.6357], ["O", 0.7192, 0.9795, 0.9511], ["O", 0.2778, 0.2577, 0.8862], ["O", 0.6098, 0.8804, 0.7012], ["O", 0.7602, 0.6144, 0.6907], ["O", 0.6828, 0.4379, 0.7737], ["O", 0.9384, 0.1825, 0.729], ["Sn", 0.4439, 0.3302, 0.8997], ["Sn", 0.5448, 0.0945, 0.8133], ["O", 0.1073, 0.6894, 0.9756], ["O", 0.1897, 0.1032, 0.7619], ["O", 0.2222, 0.0518, 0.9512], ["O", 0.9172, 0.5033, 0.4996], ["O", 0.0749, 0.321, 0.817], ["O", 0.3603, 0.0613, 0.8194], ["Sn", 0.9252, 0.2347, 0.7927], ["O", 0.1196, 0.868, 0.7388], ["O", 0.4843, 0.1882, 0.9422], ["O", 0.6076, 0.3661, 0.6272], ["O", 0.3071, 0.3245, 0.6091], ["O", 0.2601, 0.1942, 0.5027], ["O", 0.1511, 0.3037, 0.6808], ["O", 0.7839, 0.246, 0.8308], ["O", 0.6612, 0.5562, 0.9678], ["O", 0.2225, 0.4852, 0.9424], ["Sn", 0.7588, 0.5398, 0.5281], ["O", 0.3671, 0.8818, 0.9919], ["O", 0.3059, 0.5292, 0.6786], ["O", 0.9746, 0.6426, 0.7561], ["O", 0.0636, 0.5085, 0.5925], ["O", 0.1589, 0.4809, 0.5125], ["O", 0.4829, 0.9709, 0.5111], ["O", 0.935, 0.2086, 0.6456], ["Al", 0.762, 0.8455, 0.7918], ["O", 0.0441, 0.5175, 0.6757], ["Sn", 0.1409, 0.6242, 0.9134], ["Sn", 0.2754, 0.2183, 0.7194], ["Al", 0.5303, 0.0323, 0.7056], ["O", 0.0749, 0.2204, 0.5756], ["O", 0.8902, 0.8301, 0.9821], ["Sn", 0.5142, 0.9791, 0.5756], ["O", 0.2027, 0.0431, 0.602], ["O", 0.8444, 0.9743, 0.6666], ["O", 0.1608, 0.8721, 0.8306], ["O", 0.8965, 0.5427, 0.8228], ["O", 0.1871, 0.5542, 0.8481], ["O", 0.2893, 0.3256, 0.7732], ["O", 0.7434, 0.7092, 0.5066], ["O", 0.8694, 0.8078, 0.8319], ["Al", 0.0462, 0.1029, 0.6207], ["Sn", 0.4163, 0.8712, 0.9011], ["O", 0.8769, 0.8837, 0.4724], ["Sn", 0.6699, 0.1511, 0.9215], ["O", 0.564, 0.612, 0.6314], ["O", 0.6149, 0.9172, 0.7954], ["O", 0.0358, 0.739, 0.5706]]}, "structure_after_r2scan": {"lattice_angstrom": [[10.99, 0.0, 0.0], [0.0, 10.99, 0.0], [0.0, 0.0, 30.233]], "sites_fractional": [["Si", 0.9703, 0.9896, 0.4544], ["Si", 0.2924, 0.2694, 0.4571], ["Si", 0.0465, 0.4994, 0.4727], ["Si", 0.2146, 0.716, 0.4533], ["Si", 0.5328, 0.0241, 0.4608], ["Si", 0.7449, 0.218, 0.4495], ["Si", 0.4997, 0.471, 0.4585], ["Si", 0.783, 0.7705, 0.4584], ["Ge", 0.1242, 0.3643, 0.4153], ["Si", 0.391, 0.1261, 0.4114], ["Ge", 0.1275, 0.8828, 0.4141], ["Si", 0.3794, 0.6187, 0.4152], ["Ge", 0.6311, 0.368, 0.4097], ["Si", 0.8741, 0.1144, 0.403], ["Ge", 0.6247, 0.8669, 0.4137], ["Si", 0.8708, 0.6479, 0.404], ["Si", 0.0001, 0.2483, 0.3642], ["Ge", 0.2555, 0.0051, 0.3657], ["Si", 0.0081, 0.7601, 0.363], ["Ge", 0.25, 0.4973, 0.3664], ["Si", 0.5031, 0.25, 0.3627], ["Ge", 0.7431, 0.9919, 0.3615], ["Si", 0.4962, 0.7449, 0.3664], ["Ge", 0.7537, 0.5019, 0.3643], ["Si", 0.1236, 0.1264, 0.3181], ["Si", 0.3764, 0.3736, 0.3181], ["Si", 0.1236, 0.6264, 0.3181], ["Si", 0.3764, 0.8736, 0.3181], ["Si", 0.6236, 0.1264, 0.3181], ["Si", 0.8764, 0.3736, 0.3181], ["Si", 0.6236, 0.6264, 0.3181], ["Si", 0.8764, 0.8736, 0.3181], ["Si", 0.9986, 0.0014, 0.2736], ["Si", 0.2514, 0.2486, 0.2736], ["Si", 0.9986, 0.5014, 0.2736], ["Si", 0.2514, 0.7486, 0.2736], ["Si", 0.4986, 0.0014, 0.2736], ["Si", 0.7514, 0.2486, 0.2736], ["Si", 0.4986, 0.5014, 0.2736], ["Si", 0.7514, 0.7486, 0.2736], ["Ge", 0.1236, 0.3736, 0.2282], ["Si", 0.3764, 0.1264, 0.2282], ["Ge", 0.1236, 0.8736, 0.2282], ["Si", 0.3764, 0.6264, 0.2282], ["Ge", 0.6236, 0.3736, 0.2282], ["Si", 0.8764, 0.1264, 0.2282], ["Ge", 0.6236, 0.8736, 0.2282], ["Si", 0.8764, 0.6264, 0.2282], ["Si", 0.9986, 0.2486, 0.1818], ["Ge", 0.2514, 0.0014, 0.1818], ["Si", 0.9986, 0.7486, 0.1818], ["Ge", 0.2514, 0.5014, 0.1818], ["Si", 0.4986, 0.2486, 0.1818], ["Ge", 0.7514, 0.0014, 0.1818], ["Si", 0.4986, 0.7486, 0.1818], ["Ge", 0.7514, 0.5014, 0.1818], ["Si", 0.1236, 0.1264, 0.1363], ["Si", 0.3764, 0.3736, 0.1363], ["Si", 0.1236, 0.6264, 0.1363], ["Si", 0.3764, 0.8736, 0.1363], ["Si", 0.6236, 0.1264, 0.1363], ["Si", 0.8764, 0.3736, 0.1363], ["Si", 0.6236, 0.6264, 0.1363], ["Si", 0.8764, 0.8736, 0.1363], ["Si", 0.9946, 0.0099, 0.0907], ["Si", 0.2505, 0.2471, 0.0917], ["Si", 0.9965, 0.5005, 0.0913], ["Si", 0.246, 0.7497, 0.0903], ["Si", 0.4959, 0.0033, 0.0926], ["Si", 0.7501, 0.2503, 0.0901], ["Si", 0.4976, 0.5029, 0.0906], ["Si", 0.7505, 0.7483, 0.0916], ["Ge", 0.1296, 0.3772, 0.0466], ["Si", 0.3764, 0.1295, 0.0462], ["Ge", 0.1133, 0.8777, 0.0473], ["Si", 0.3699, 0.6227, 0.044], ["Ge", 0.6125, 0.3677, 0.0453], ["Si", 0.8862, 0.1439, 0.0412], ["Ge", 0.6149, 0.8702, 0.0479], ["Si", 0.8764, 0.6253, 0.0469], ["Si", 0.9239, 0.2605, 0.9681], ["Ge", 0.2518, 0.998, 0.0027], ["Si", 0.993, 0.7526, 0.0019], ["Ge", 0.2741, 0.4688, 0.9928], ["Si", 0.4933, 0.2398, 0.995], ["Ge", 0.7261, 0.0242, 0.0075], ["Si", 0.4634, 0.7775, 0.0017], ["Ge", 0.7565, 0.4872, 0.0031], ["O", 0.3945, 0.3611, 0.9753], ["O", 0.0618, 0.2509, 0.9512], ["O", 0.0862, 0.0352, 0.6711], ["O", 0.4501, 0.6621, 0.7148], ["O", 0.5349, 0.1372, 0.7492], ["O", 0.779, 0.2642, 0.5698], ["O", 0.4937, 0.2829, 0.8339], ["Sn", 0.9249, 0.6672, 0.6082], ["Sn", 0.5099, 0.7982, 0.7533], ["O", 0.3843, 0.9336, 0.7278], ["Sn", 0.0913, 0.6938, 0.7088], ["O", 0.788, 0.3996, 0.6677], ["Al", 0.6771, 0.5224, 0.6418], ["O", 0.2312, 0.7698, 0.667], ["O", 0.4274, 0.1512, 0.5828], ["O", 0.6423, 0.1228, 0.4701], ["Al", 0.8404, 0.6646, 0.8615], ["O", 0.0866, 0.6324, 0.4507], ["O", 0.7472, 0.7476, 0.9035], ["Sn", 0.3583, 0.6361, 0.8429], ["Sn", 0.9963, 0.9513, 0.8457], ["Al", 0.8064, 0.9549, 0.6065], ["Sn", 0.9134, 0.1797, 0.5383], ["Sn", 0.9595, 0.3498, 0.6898], ["O", 0.2786, 0.7305, 0.8951], ["O", 0.837, 0.8835, 0.7405], ["O", 0.2817, 0.602, 0.5965], ["O", 0.585, 0.4965, 0.5024], ["O", 0.936, 0.0536, 0.7945], ["O", 0.6755, 0.0134, 0.5823], ["O", 0.2479, 0.735, 0.5051], ["O", 0.9272, 0.0367, 0.5834], ["O", 0.7847, 0.7952, 0.6128], ["O", 0.3905, 0.3751, 0.4716], ["Sn", 0.7934, 0.5676, 0.7556], ["Sn", 0.456, 0.2688, 0.6392], ["Al", 0.8208, 0.8699, 0.9295], ["Sn", 0.248, 0.1955, 0.5652], ["Sn", 0.2188, 0.2108, 0.8221], ["O", 0.9699, 0.6599, 0.8945], ["O", 0.189, 0.5771, 0.7528], ["O", 0.7804, 0.5507, 0.5903], ["O", 0.4059, 0.8782, 0.6184], ["O", 0.361, 0.7819, 0.7951], ["O", 0.4489, 0.5129, 0.8896], ["Sn", 0.7666, 0.8124, 0.6828], ["Sn", 0.3614, 0.5011, 0.7391], ["O", 0.6268, 0.3332, 0.9006], ["Sn", 0.969, 0.0049, 0.723], ["O", 0.6186, 0.0601, 0.8676], ["O", 0.1039, 0.1125, 0.8631], ["O", 0.8329, 0.2708, 0.4878], ["O", 0.3622, 0.1099, 0.675], ["Sn", 0.6492, 0.3945, 0.8336], ["Sn", 0.2525, 0.9301, 0.7788], ["Al", 0.1558, 0.1639, 0.9167], ["O", 0.6342, 0.1602, 0.9926], ["O", 0.8828, 0.3977, 0.9811], ["O", 0.9325, 0.9548, 0.9039], ["O", 0.682, 0.7166, 0.7694], ["O", 0.5045, 0.7351, 0.8652], ["O", 0.8362, 0.1994, 0.9323], ["O", 0.4351, 0.5325, 0.7971], ["O", 0.508, 0.7476, 0.9516], ["Sn", 0.7399, 0.2468, 0.6328], ["O", 0.9255, 0.4115, 0.7522], ["Sn", 0.3946, 0.6794, 0.6462], ["O", 0.0059, 0.0732, 0.4962], ["O", 0.7006, 0.5549, 0.8617], ["O", 0.9616, 0.7529, 0.6658], ["Sn", 0.6004, 0.632, 0.9097], ["O", 0.5934, 0.1482, 0.6597], ["Sn", 0.257, 0.9531, 0.6551], ["O", 0.4074, 0.3384, 0.7002], ["Sn", 0.0558, 0.5188, 0.7968], ["Sn", 0.1588, 0.6358, 0.5499], ["Sn", 0.1815, 0.4616, 0.6345], ["O", 0.7138, 0.9831, 0.949], ["O", 0.2698, 0.2603, 0.8858], ["O", 0.5973, 0.8902, 0.6986], ["O", 0.7471, 0.6245, 0.6879], ["O", 0.6691, 0.4464, 0.7707], ["O", 0.9265, 0.1884, 0.7277], ["Sn", 0.4346, 0.3342, 0.9011], ["Sn", 0.5335, 0.1016, 0.8123], ["O", 0.0998, 0.6911, 0.9731], ["O", 0.1776, 0.1076, 0.7605], ["O", 0.2181, 0.0504, 0.9495], ["O", 0.9056, 0.5083, 0.4897], ["O", 0.0632, 0.327, 0.8152], ["O", 0.3491, 0.0661, 0.8175], ["Sn", 0.9126, 0.2427, 0.7911], ["O", 0.1083, 0.8728, 0.7361], ["O", 0.4798, 0.1876, 0.9409], ["O", 0.5976, 0.3754, 0.6242], ["O", 0.2972, 0.3343, 0.6064], ["O", 0.2513, 0.1977, 0.5012], ["O", 0.143, 0.3022, 0.6784], ["O", 0.7647, 0.2533, 0.8253], ["O", 0.6587, 0.5469, 0.9632], ["O", 0.2202, 0.4893, 0.939], ["Sn", 0.7513, 0.5339, 0.5242], ["O", 0.3628, 0.8808, 0.9891], ["O", 0.3024, 0.5337, 0.6755], ["O", 0.9629, 0.649, 0.7528], ["O", 0.0495, 0.5269, 0.5928], ["O", 0.1446, 0.4841, 0.5122], ["O", 0.4788, 0.9747, 0.5074], ["O", 0.9245, 0.2169, 0.6438], ["Al", 0.7519, 0.8528, 0.7898], ["O", 0.0439, 0.517, 0.6768], ["Sn", 0.1338, 0.6292, 0.9114], ["Sn", 0.2686, 0.2239, 0.7189], ["Al", 0.519, 0.042, 0.7035], ["O", 0.0662, 0.2298, 0.5735], ["O", 0.8846, 0.8308, 0.9805], ["Sn", 0.5039, 0.9838, 0.5734], ["O", 0.1915, 0.0514, 0.601], ["O", 0.8316, 0.9823, 0.6644], ["O", 0.1464, 0.8739, 0.8276], ["O", 0.8868, 0.5502, 0.8201], ["O", 0.1791, 0.5608, 0.8457], ["O", 0.2783, 0.3302, 0.7728], ["O", 0.7375, 0.7051, 0.5032], ["O", 0.8592, 0.8137, 0.8297], ["Al", 0.0362, 0.1109, 0.6196], ["Sn", 0.4107, 0.874, 0.9028], ["O", 0.8725, 0.884, 0.4703], ["Sn", 0.6654, 0.1557, 0.9199], ["O", 0.5534, 0.6194, 0.6288], ["O", 0.6054, 0.9255, 0.7928], ["O", 0.0187, 0.7467, 0.5605]]}, "definitions": "The barrier for holes is the channel's valence edge less the insulator's, and that for electrons is the insulator's conduction edge less the channel's. By our own rule, the glass's valence edge passes over one filled level for every 20 anions, which in oxides usually puts it 0.2 to 0.7 eV under the highest, and with nitrogen can put it further. Its conduction edge passes over up to as many empty levels that are spread over fewer than ten atoms.", "notes_on_the_results": {"why_null": "Most of this design's stacks have no gap, so charge can cross their interfaces and pin the line-up. The mean barriers are left null, as are those of each stack with no gap."}, "run_times": ["r²SCAN and HSE06 on the channel's crystal in our DFT code (8 atoms): 120 s on 16 vCPUs (Intel Xeon).", "melt, quench and vibrations of the glass with PET-MAD, 6 runs (116 atoms): 1,803 to 2,078 s each on 4 vCPUs (AMD EPYC).", "r²SCAN relaxation of the glass in our DFT code, 6 runs (116 atoms): 131 to 1,586 s each on 16 vCPUs (AMD EPYC, Intel Xeon).", "levels of the glass in our DFT code, once with HSE06 and twice with dielectric-dependent PBE0, 6 runs (116 atoms): 427 to 1,094 s each on 16 vCPUs (AMD EPYC, Intel Xeon).", "melt and quench of the insulator on the channel with PET-MAD, 10 runs (220 atoms): 966 to 1,546 s each on 16 vCPUs (AMD EPYC).", "r²SCAN relaxation of the stack in our DFT code, 10 runs (220 atoms): 226 to 563 s each on 16 vCPUs (AMD EPYC, Intel Xeon)."]}